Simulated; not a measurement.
{"formula": "InRhF6", "space_group": "C2/m", "property": "lattice thermal conductivity", "of": {"temperature_K": 300}, "method": {"name": "the phonons' Boltzmann equation with three-phonon, four-phonon and isotope scattering, and wave-like tunnelling between branches, on forces from r²SCAN+rVV10", "program": "The DFT code, phono3py 4.13 and FourPhonon 1.3, with our own scripts for the force constants", "known_error": "In our test of r²SCAN+rVV10 near 300 K on 14 crystals of layers or chains, and none of molecules, it was typically a factor of 1.4 from the measured value, and mostly too high."}, "notes": ["The crystal is taken as perfectly ordered, and any mixing of its elements on one kind of site, as in a solid solution, would usually lower the conductivity, and greatly if their masses differ widely.", "The conductivity is a mean over directions, for the perfect lattice as it is at 0 K, whether or not that survives to this temperature.", "The force constants were fitted to the forces in 178 randomly displaced supercells, with Born charges found by perturbation theory with r²SCAN.", "Across weak bonds the value is the least sure: in three layered crystals, other random supercells moved it by 11 to 24%, and the ratio of the best direction to the worst by up to 37%.", "The strongest bonds set the cubic forces' share, which says little of a loosely held atom.", "The carriers' medians are weighted by the heat that each mode carries, and that of the free path needn't be the product of the other two. These medians follow whichever modes still carry the heat, so more scattering can raise them.", "The carriers' speed along a direction is only its part that way, and the figures that name no direction are of the mean.", "Branches are counted from the lowest at each wavevector.", "The phonons' mesh has 1,134 wavevectors, and a listed mode's share of the heat is that of all its equivalent wavevectors together. The modes nearest Γ also stand for the longer waves that the mesh misses, so their shares, and those of the lowest frequencies, depend on the mesh. The four-phonon rates are sampled at random, so the lifetime and share of a mode that is scattered mostly that way can be far off.", "Tunnelling between branches is in the conductivity, and is left out of the shares of the heat and of the medians.", "An element's sites are numbered in the order in which the structure lists them.", "Wavevectors q are in the reciprocal axes of the conventional cell. After ≡ comes the shortest equivalent one.", "The remaining notes are on the crystal's structure and ground state.", "In our tests on compounds of Rh, Ir, Pd, Pt or Au with oxygen or a halogen, the gap in r²SCAN+rVV10 was typically 30 to 50% narrower than HSE06's, which may itself be too wide."], "caution": "Some of these results are doubtful; see the notes after them.", "structure": {"cell": {"a": 5.138, "b": 8.075, "c": 5.105, "beta": 102.98}, "sites": [["In", "2a", 0, 0, 0], ["Rh", "2d", 0, 0.5, 0.5], ["F", "4i", 0.2292, 0, 0.718], ["F", "8j", 0.2223, 0.3422, 0.7536]], "relaxed_in": "r²SCAN+rVV10", "starting_structure": "a calculated one from the Alexandria database"}, "values": {"conductivity_W_per_m_K": 2.6, "conductivity_by_axis_W_per_m_K": {"a": 3.5, "b": 1.1, "c": 3.0}, "principal_conductivities_W_per_m_K": [1.1, 2.8, 4.0], "isotopically_pure_conductivity_W_per_m_K": 2.6, "conductivity_in_100_nm_grains_W_per_m_K": 2.4, "conductivity_by_axis_within_one_100_nm_grain_W_per_m_K": {"a": 3.2, "b": 0.93, "c": 2.8}, "frequency_below_which_heat_is_carried_in_100_nm_grains_cm-1": {"50%": 78, "90%": 238}, "percent_of_heat_by_the_lowest_three_branches_in_100_nm_grains": 58, "lattice_thermal_diffusivity_mm2_per_s": 0.99, "isochoric_heat_capacity_MJ_per_m3_K": 2.63, "heat_carriers": {"median_free_path_nm": 5.0, "median_speed_km_per_s": 3.0, "median_lifetime_ps": 1.5, "percent_of_heat_capacity_that_carries_half_the_heat": 2.8}, "heat_carriers_along_the_best_direction": {"median_speed_km_per_s": 3.2, "median_lifetime_ps": 1.6, "percent_of_heat_capacity_that_carries_half_the_heat": 1.3}, "heat_carriers_along_the_worst_direction": {"median_speed_km_per_s": 1.8, "median_lifetime_ps": 5.1, "percent_of_heat_capacity_that_carries_half_the_heat": 0.3}, "frequency_below_which_heat_is_carried_cm-1": {"50%": 70, "90%": 215}, "percent_of_heat_by_frequency_cm-1": {"0 to 50": 41, "50 to 100": 24, "100 to 150": 17, "150 to 200": 7, "200 to 250": 3, "250 to 300": 0, "300 to 350": 1, "350 to 400": 0, "400 to 450": 0, "450 to 500": 2, "over 500": 5}, "percent_of_heat_by_branch": {"1": 21, "2": 21, "3": 20, "4": 5, "5": 6, "6": 9, "7 to 24": 18}, "modes_that_carry_the_most_heat": [{"branch": 3, "at": "q = (1/9, 1/7, 0)", "equivalent_wavevectors": 4, "frequency_cm-1": 41, "speed_km_per_s": 5.3, "lifetime_ps": 11, "percent_of_heat": 3.0}, {"branch": 3, "at": "q = (1/9, 0, 0)", "equivalent_wavevectors": 2, "frequency_cm-1": 40, "speed_km_per_s": 5.4, "lifetime_ps": 9.4, "percent_of_heat": 1.7}, {"branch": 3, "at": "q = (0, 1/7, 1/9)", "equivalent_wavevectors": 4, "frequency_cm-1": 41, "speed_km_per_s": 5.2, "lifetime_ps": 6.2, "percent_of_heat": 1.7}, {"branch": 3, "at": "q = (0, 1/7, 0)", "equivalent_wavevectors": 2, "frequency_cm-1": 18, "speed_km_per_s": 3.0, "lifetime_ps": 29, "percent_of_heat": 1.2}, {"branch": 1, "at": "q = (1/9, 1/7, −1/9)", "equivalent_wavevectors": 4, "frequency_cm-1": 20, "speed_km_per_s": 2.8, "lifetime_ps": 16, "percent_of_heat": 1.2}, {"branch": 3, "at": "q = (0, 0, 1/9)", "equivalent_wavevectors": 2, "frequency_cm-1": 40, "speed_km_per_s": 5.3, "lifetime_ps": 6.3, "percent_of_heat": 1.1}, {"branch": 3, "at": "q = (1/9, 2/7, 0)", "equivalent_wavevectors": 4, "frequency_cm-1": 46, "speed_km_per_s": 4.6, "lifetime_ps": 6.7, "percent_of_heat": 1.1}, {"branch": 1, "at": "q = (1/9, 1/7, 0)", "equivalent_wavevectors": 4, "frequency_cm-1": 19, "speed_km_per_s": 2.2, "lifetime_ps": 20, "percent_of_heat": 1.0}], "heat_capacity_weighted_anharmonic_linewidth_percent_of_frequency": 6.1, "that_linewidth_without_four_phonon_scattering_percent": 4.0, "cubic_forces_at_classical_thermal_displacements_percent_of_harmonic": 18, "four_phonon_percent_of_heat_carrying_phonons_scattering": 30, "tunnelling_percent_of_conductivity": 14}, "ground_state": {"method": "r²SCAN+rVV10", "program": "dft", "energy_above_hull_meV_per_atom": 79, "magnetic_order": "none"}, "notes_on_the_results": {"notes": ["The direction of the lowest principal value lies along b.", "The conductivity would be 46% higher without four-phonon scattering, and 1% lower in the relaxation-time approximation.", "Our own correction for the longest sound waves, which phono3py's mesh samples poorly, gives 7% of the conductivity.", "The grains' walls are taken to scatter every phonon. The conductivity in grains includes 0.37 W/(m K) of tunnelling, which was calculated again with the walls' scattering added to the modes' widths. The values by axis within one grain include tunnelling.", "Tunnelling isn't calculated again for the mean values without four-phonon scattering and with one isotope of each element, but is held at 0.37 W/(m K).", "By the fitted force constants, the lowest optical mode at Γ is 86 cm⁻¹, with 100% of its kinetic energy on F (53% on F1 and 47% on F2); and the lowest mode of the waves that double the cell, at the zone-boundary point q = (1, 0, 0) ≡ (0, 1, 0), is 23 cm⁻¹, with 38% of its kinetic energy on In, 31% on Rh and 31% on F (19% on F2 and 12% on F1). Under 40 cm⁻¹ the fit can be off by tens of cm⁻¹, and can hide a weak instability. A mode can be low because its atoms are heavy, so these shares needn't show which atom is held most loosely.", "At 300 K its phonons are strongly damped. Heat then also shifts their frequencies, which is left out, and can change the value by a third or more.", "A separate calculation of its harmonic spectrum, by frozen waves, found no imaginary mode at its own wavevectors."]}, "run_times": {"this_property": ["Drawing of randomly displaced supercells: 1 s on 4 vCPUs (AMD EPYC).", "r²SCAN+rVV10 single point, 36 runs: from 6 s (24 atoms, 3×3×3 k-mesh) to 18 s (40 atoms, 12 k-points) on 16 vCPUs (Intel Xeon), summing to 5.5 min.", "r²SCAN+rVV10 single point, 146 runs: from 9 s (24 atoms, 2×2×2 k-mesh) to 33 s (40 atoms, 2×2×2 k-mesh) on 4 vCPUs (Intel Xeon), summing to 48 min.", "r²SCAN DFPT permittivity and Born charges with their ground state (8 atoms, 160 k-points, further k-points of its own for the field's response): 10 s on 16 vCPUs (Intel Xeon).", "phono3py and FourPhonon, phonon Boltzmann transport with three-phonon scattering and randomly sampled four-phonon processes, after a fit of force constants to given forces (8 atoms, 1,134 three-phonon q-points): 5.5 min on 16 vCPUs (AMD EPYC).", "Together these used 6.2 vCPU-hours."]}}